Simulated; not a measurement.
{"material": "Zr₃Au on β-Ga₂O₃(100)", "family": "contacts to zinc oxide and gallium oxide", "design": {"semiconductor": "beta-Ga2O3", "face": "(100)", "contact": "Zr3Au"}, "name": "Zr₃Au on β-Ga₂O₃(100)", "semiconductor": "beta-Ga2O3", "semiconductor_face": "(100)", "contact": "Zr3Au", "contact_structure": "relaxed from COD 1510331", "contact_space_group": "Pm-3n", "spin": "none, so any magnetic order is left out", "terminating_element": null, "segregated_element": null, "method": "Periodic cells of alternating semiconductor and contact, each with two interfaces and its own orientation of the contact, which takes the strain. The learned potential PET-MAD chose each cell's endings and arrangement. The DFT code then relaxed all but the semiconductor's middle in r²SCAN (PAW, 480 eV). A barrier joins r²SCAN's Fermi level to the bulk's HSE06 band edges through the electrostatic potential in that middle. It and the interface energy are means of the cell's two interfaces. The interface energy is against the bulk semiconductor and the strained contact, whose strain energy is the learned potential's, at the chemical potentials given, which are in the middle of any range that is left free, and against the pure element for any added atoms. That with no reservoir has each cell at the potentials that favour it least, of those that the two crystals allow. A relaxation has settled once its forces are under 0.12 eV/Å and the next step promises under 0.03 eV, or once they are under 0.35 eV/Å and two steps have gained under 0.03 eV.", "check_against_measurements": {"summary": "This method failed its comparison with measurements on such contacts. Against published electron barriers of 28 contacts on ZnO and β-Ga₂O₃, it was 0.57 eV off (root mean square), and 0.28 eV too low on average. The difference between two contacts was 0.75 eV off, which is worse than the 0.25 eV of predicting none, as it makes barriers vary with the metal far more than measured ones do. Compounds and interface energies are unchecked. That comparison came before the search was made to favour stoichiometric faces, and a rerun of most of its cases was still worse than predicting none. The calculated gaps of ZnO and β-Ga₂O₃ are only 2.50 and 4.19 eV, against a measured 3.35 (as quoted in Allen's thesis, University of Canterbury, 2008) and 4.88 (as quoted by Mock et al., Physical Review B 96, 245205, 2017), so hole barriers are probably too low. So these values are this method's, and aren't known to be a real contact's.", "properties": {}}, "notes": ["every interface is clean and at 0 K; the search lets the outer 3 to 4 Å of each crystal mix, which for a reactive metal can take up most or all of the contact, as that may be only 11 Å thick", "the search is short and can miss the lowest arrangement, and the barriers have no image lowering or band bending", "the k-mesh is shifted to leave out the zone's centre, so states at a band's very edge aren't sampled; a negative barrier means that the Fermi level lies in the band, and its size is rough", "in choosing the cells, any more or less O than a stoichiometric face has was priced at whichever end of the semiconductor's range of chemical potentials favours it least"], "caution": "Some of these results are doubtful; see the notes after them.", "electron_barrier_eV": 0.07, "hole_barrier_eV": 4.12, "hse06_band_gap_eV": 4.19, "interface_energy_J_per_m2": -3.95, "interface_energy_with_no_reservoir_J_per_m2": -2.41, "values_are": "means over the cells", "cells_without_a_result": 0, "barrier_standard_error_eV": 0.27, "barrier_standard_error_is": "from the 0.27 eV by which such a contact's cells usually scatter", "chemical_potentials_against_the_elements_eV": {"Ga": -2.61, "O": -1.74, "Zr": -0.26, "Au": -0.77}, "cells": [{"contact_face": "(210)", "contact_strains_percent": [5.4, -1.3], "area_angstrom2": 70.6, "formula": "Au11Ga71O114Zr35", "electron_barrier_eV": 0.07, "hole_barrier_eV": 4.12, "interface_energy_J_per_m2": -3.95, "rough_electron_barriers_at_the_semiconductors_upper_and_lower_faces_from_the_field_in_its_middle_eV": [0.02, 0.12], "k_mesh": [6, 2, 1], "largest_force_eV_per_angstrom": 0.112, "relaxation_settled": true, "thickest_mixed_layer_angstrom": 3.9, "contact_atoms": 46, "contact_atoms_over_3.6_angstrom_from_the_semiconductors": 15, "structure_from_the_learned_potential": {"lattice_angstrom": [[0.0, 5.808, 0.0], [-12.153, 0.0, 0.0], [-2.33, 0.48, 41.895]], "species": ["Au", "Zr", "Zr", "Zr", "Zr", "Zr", "Au", "O", "Au", "Ga", "Zr", "O", "Zr", "Zr", "Zr", "O", "Zr", "Ga", "Zr", "O", "O", "O", "O", "O", "Ga", "O", "O", "O", "O", "O", "O", "O", "Ga", "O", "Ga", "O", "Ga", "Ga", "Ga", "Ga", "Ga", "Ga", "O", "O", "O", "O", "O", "O", "O", "O", "Ga", "Ga", "Ga", "Ga", "Ga", "Ga", "Ga", "Ga", "O", "O", "O", "O", "O", "O", "O", "O", "O", "O", "O", "O", "O", "O", "O", "O", "Ga", "Ga", "Ga", "Ga", "Ga", "Ga", "Ga", "Ga", "O", "O", "O", "O", "O", "O", "O", "O", "Ga", "Ga", "Ga", "Ga", "Ga", "Ga", "Ga", "Ga", "O", "O", "O", "O", "O", "O", "O", "O", "O", "O", "O", "O", "O", "O", "O", "O", "Ga", "Ga", "Ga", "Ga", "Ga", "Ga", "Ga", "Ga", "O", "O", "O", "O", "O", "O", "O", "O", "Ga", "Ga", "Ga", "Ga", "Ga", "Ga", "Ga", "Ga", "O", "O", "O", "O", "O", "O", "O", "O", "O", "O", "O", "O", "O", "O", "O", "O", "Ga", "Ga", "Ga", "Ga", "Ga", "Ga", "Ga", "Ga", "O", "O", "O", "O", "O", "O", "O", "O", "Ga", "Ga", "Ga", "Ga", "Ga", "Ga", "Ga", "O", "Ga", "O", "O", "O", "O", "O", "O", "O", "O", "O", "O", "O", "O", "Zr", "Zr", "Zr", "O", "O", "Zr", "Zr", "O", "Zr", "Ga", "Ga", "O", "Ga", "Au", "Zr", "Zr", "Zr", "Ga", "Zr", "Au", "Au", "Zr", "Au", "Zr", "Zr", "Au", "Zr", "Zr", "Zr", "Zr", "Au", "Zr", "Zr", "Au", "Zr", "Zr", "Zr", "Zr", "Au", "Zr"], "cartesian_positions_angstrom": [[-9.946, 4.579, -17.35], [-3.827, 3.106, -17.17], [-3.643, 0.18, -17.148], [-6.763, 4.735, -17.114], [-0.749, 4.394, -16.984], [-8.356, 1.918, -16.638], [-1.326, 1.694, -16.124], [-2.698, 4.449, -15.919], [-5.619, 1.495, -15.823], [-8.868, 5.481, -15.289], [-11.44, 0.319, -15.072], [-8.054, 3.064, -14.915], [-10.664, 3.218, -14.372], [-1.857, 4.285, -13.894], [-7.771, 1.458, -13.385], [-3.182, 5.638, -13.322], [-4.513, 1.282, -13.305], [-1.158, 1.345, -13.171], [-7.504, 4.36, -13.178], [-2.867, 2.632, -13.086], [-0.134, 3.068, -12.984], [-6.185, 0.096, -12.966], [-6.13, 2.798, -12.901], [-9.186, 3.006, -12.734], [-10.642, 5.755, -12.559], [-8.788, 0.007, -12.334], [-1.468, 1.557, -11.153], [-4.491, 1.512, -11.11], [-1.558, 4.252, -11.118], [-10.726, 4.434, -10.976], [-7.549, 1.686, -10.991], [-7.5, 4.187, -10.965], [-12.147, 3.024, -10.935], [-10.694, 1.605, -10.969], [-3.011, 2.936, -10.888], [-4.524, 4.122, -10.94], [-9.147, 2.902, -10.808], [-6.011, 2.894, -10.786], [-7.602, 0.045, -10.108], [-1.543, 0.002, -10.078], [-4.554, 5.734, -10.037], [-10.664, 0.115, -9.789], [-6.084, 0.045, -9.052], [-3.031, 0.04, -9.034], [-9.059, 0.078, -8.988], [-0.006, 2.938, -8.99], [-3.0, 2.842, -8.967], [-0.1, 0.085, -8.958], [-9.132, 2.936, -8.93], [-6.051, 2.852, -8.892], [-1.502, 2.916, -7.883], [-4.514, 2.903, -7.872], [-7.588, 2.92, -7.864], [-10.662, 2.942, -7.867], [-6.069, 5.741, -7.066], [-3.037, 5.742, -7.044], [-9.09, 5.752, -7.025], [-0.034, 5.749, -7.008], [-4.543, 4.534, -7.057], [-10.642, 4.574, -7.063], [-7.587, 4.531, -7.014], [-1.529, 4.516, -7.002], [-10.644, 1.352, -6.929], [-4.541, 1.325, -6.91], [-7.597, 1.339, -6.902], [-1.52, 1.345, -6.897], [-3.033, 0.148, -5.075], [0.006, 0.153, -5.067], [-9.125, 0.152, -5.076], [-6.074, 0.146, -5.087], [-3.038, 2.77, -4.931], [0.0, 2.77, -4.931], [-9.115, 2.77, -4.931], [-6.076, 2.77, -4.931], [-1.519, 1.561, -4.864], [-10.634, 1.561, -4.864], [-7.596, 1.561, -4.864], [-4.557, 1.561, -4.864], [-3.038, 4.38, -4.054], [0.0, 4.38, -4.054], [-9.115, 4.38, -4.054], [-6.076, 4.38, -4.054], [-1.519, 4.423, -3.02], [-10.634, 4.423, -3.02], [-7.596, 4.423, -3.02], [-4.557, 4.423, -3.02], [-1.519, 1.426, -2.931], [-10.634, 1.426, -2.931], [-7.596, 1.426, -2.931], [-4.557, 1.426, -2.931], [0.0, 1.469, -1.897], [-9.115, 1.469, -1.897], [-6.076, 1.469, -1.897], [-3.038, 1.469, -1.897], [-1.519, 4.288, -1.087], [-10.634, 4.288, -1.087], [-7.596, 4.288, -1.087], [-4.557, 4.288, -1.087], [0.0, 3.079, -1.02], [-9.115, 3.079, -1.02], [-6.076, 3.079, -1.02], [-3.038, 3.079, -1.02], [0.0, 5.69, -0.913], [-9.115, 5.69, -0.913], [-6.076, 5.69, -0.913], [-3.038, 5.69, -0.913], [-1.519, 4.504, 0.913], [-10.634, 4.504, 0.913], [-7.596, 4.504, 0.913], [-4.557, 4.504, 0.913], [-1.519, 1.308, 1.02], [-10.634, 1.308, 1.02], [-7.596, 1.308, 1.02], [-4.557, 1.308, 1.02], [0.0, 0.099, 1.087], [-9.115, 0.099, 1.087], [-6.076, 0.099, 1.087], [-3.038, 0.099, 1.087], [-1.519, 2.918, 1.897], [-10.634, 2.918, 1.897], [-7.596, 2.918, 1.897], [-4.557, 2.918, 1.897], [0.0, 2.961, 2.931], [-9.115, 2.961, 2.931], [-6.076, 2.961, 2.931], [-3.038, 2.961, 2.931], [0.0, 5.772, 3.02], [-9.115, 5.772, 3.02], [-6.076, 5.772, 3.02], [-3.038, 5.772, 3.02], [-10.634, 0.006, 4.054], [-7.596, 0.006, 4.054], [-4.557, 0.006, 4.054], [-1.519, 0.006, 4.054], [0.0, 2.826, 4.864], [-9.115, 2.826, 4.864], [-6.076, 2.826, 4.864], [-3.038, 2.826, 4.864], [-10.634, 1.616, 4.931], [-7.596, 1.616, 4.931], [-4.557, 1.616, 4.931], [-1.519, 1.616, 4.931], [-10.634, 4.232, 5.076], [-7.589, 4.233, 5.072], [-4.554, 4.232, 5.081], [-1.528, 4.23, 5.069], [-0.024, 3.05, 6.893], [-9.099, 3.05, 6.894], [-6.074, 3.041, 6.915], [-3.029, 3.037, 6.927], [-0.012, 5.624, 6.994], [-6.083, 5.646, 7.01], [-3.032, 5.63, 7.016], [-9.107, 5.627, 7.021], [-10.634, 4.435, 7.042], [-4.566, 4.441, 7.054], [-7.584, 4.432, 7.052], [-1.528, 4.427, 7.051], [-0.029, 1.444, 7.781], [-9.073, 1.453, 7.806], [-3.042, 1.439, 7.846], [-6.08, 1.452, 7.86], [-10.642, 1.519, 8.784], [-4.554, 1.416, 8.9], [-1.508, 1.439, 8.913], [-7.596, 1.484, 8.925], [-10.648, 4.313, 9.015], [-4.568, 4.344, 9.03], [-7.586, 4.338, 9.055], [-1.509, 4.367, 9.084], [-9.125, 4.436, 10.03], [-3.059, 4.315, 10.061], [-12.133, 4.372, 10.081], [-6.069, 4.315, 10.089], [-10.593, 1.499, 10.618], [-1.564, 1.466, 10.788], [-4.571, 1.5, 10.796], [-9.153, 0.254, 10.891], [-7.579, 1.447, 10.846], [-6.052, 2.684, 10.946], [-3.064, 2.696, 10.96], [-11.974, 0.191, 11.042], [-12.136, 2.738, 11.045], [-9.209, 2.83, 11.076], [-3.134, 0.093, 11.116], [-6.033, 0.09, 11.149], [-1.33, 4.579, 12.635], [-1.444, 1.311, 12.731], [-7.648, 1.458, 12.807], [-7.597, 4.316, 12.915], [-10.804, 4.159, 13.008], [-8.948, 2.997, 13.293], [-0.446, 2.935, 13.34], [-11.818, 5.796, 13.336], [-4.564, 1.273, 13.353], [-4.632, 4.406, 13.355], [-2.965, 5.603, 13.373], [-6.355, 5.721, 13.402], [-10.829, 1.772, 13.593], [-4.865, 2.819, 14.698], [-9.604, 5.134, 15.471], [-7.709, 1.249, 15.502], [-6.141, 4.258, 15.6], [-1.963, 3.704, 15.597], [-1.276, 0.7, 15.608], [-10.629, 1.946, 15.906], [-7.803, 3.641, 16.891], [-5.345, 5.711, 16.929], [-3.814, 2.346, 17.226], [-11.572, 4.958, 17.314], [-2.477, 5.045, 17.738], [-8.632, 0.658, 17.81], [-1.185, 2.161, 18.066], [-6.085, 2.202, 18.716], [-10.839, 2.129, 19.164], [-6.719, 5.105, 19.637], [-9.74, 4.941, 19.916], [-3.757, 3.671, 19.863], [-3.662, 0.753, 19.861], [-0.582, 5.051, 19.9], [-8.432, 2.178, 20.344], [-1.202, 2.19, 21.04], [-6.059, 2.164, 21.694], [-1.876, 5.063, 22.28], [-4.865, 5.08, 22.316], [-10.858, 3.657, 22.299], [-10.902, 0.726, 22.278], [-7.81, 5.078, 22.285], [-3.657, 2.176, 22.933], [-8.463, 2.136, 23.312], [-1.135, 2.24, 24.034]]}, "structure_relaxed_in_r2scan": {"lattice_angstrom": [[0.0, 5.808, 0.0], [-12.153, 0.0, 0.0], [-2.045, 0.446, 41.668]], "species": ["Au", "Zr", "Zr", "Zr", "Zr", "Zr", "Au", "O", "Au", "Ga", "Zr", "O", "Zr", "Zr", "Zr", "O", "Zr", "Ga", "Zr", "O", "O", "O", "O", "O", "Ga", "O", "O", "O", "O", "O", "O", "O", "Ga", "O", "Ga", "O", "Ga", "Ga", "Ga", "Ga", "Ga", "Ga", "O", "O", "O", "O", "O", "O", "O", "O", "Ga", "Ga", "Ga", "Ga", "Ga", "Ga", "Ga", "Ga", "O", "O", "O", "O", "O", "O", "O", "O", "O", "O", "O", "O", "O", "O", "O", "O", "Ga", "Ga", "Ga", "Ga", "Ga", "Ga", "Ga", "Ga", "O", "O", "O", "O", "O", "O", "O", "O", "Ga", "Ga", "Ga", "Ga", "Ga", "Ga", "Ga", "Ga", "O", "O", "O", "O", "O", "O", "O", "O", "O", "O", "O", "O", "O", "O", "O", "O", "Ga", "Ga", "Ga", "Ga", "Ga", "Ga", "Ga", "Ga", "O", "O", "O", "O", "O", "O", "O", "O", "Ga", "Ga", "Ga", "Ga", "Ga", "Ga", "Ga", "Ga", "O", "O", "O", "O", "O", "O", "O", "O", "O", "O", "O", "O", "O", "O", "O", "O", "Ga", "Ga", "Ga", "Ga", "Ga", "Ga", "Ga", "Ga", "O", "O", "O", "O", "O", "O", "O", "O", "Ga", "Ga", "Ga", "Ga", "Ga", "Ga", "Ga", "O", "Ga", "O", "O", "O", "O", "O", "O", "O", "O", "O", "O", "O", "O", "Zr", "Zr", "Zr", "O", "O", "Zr", "Zr", "O", "Zr", "Ga", "Ga", "O", "Ga", "Au", "Zr", "Zr", "Zr", "Ga", "Zr", "Au", "Au", "Zr", "Au", "Zr", "Zr", "Au", "Zr", "Zr", "Zr", "Zr", "Au", "Zr", "Zr", "Au", "Zr", "Zr", "Zr", "Zr", "Au", "Zr"], "cartesian_positions_angstrom": [[-10.056, 4.47, -17.284], [-3.941, 3.103, -17.147], [-3.726, 0.148, -17.021], [-6.797, 4.628, -16.82], [-0.843, 4.315, -17.016], [-8.402, 1.987, -16.598], [-1.411, 1.665, -16.027], [-2.75, 4.382, -15.918], [-5.68, 1.479, -15.749], [-8.959, 5.544, -15.274], [-11.551, 0.184, -15.062], [-7.762, 3.252, -15.023], [-10.822, 3.071, -14.253], [-1.951, 4.21, -13.932], [-7.704, 1.454, -13.438], [-3.215, 5.59, -13.308], [-4.53, 1.25, -13.263], [-1.139, 1.261, -13.12], [-7.493, 4.359, -13.165], [-2.89, 2.6, -12.933], [-0.232, 3.059, -12.892], [-6.171, 0.085, -12.843], [-6.085, 2.809, -12.807], [-9.159, 2.98, -12.807], [-10.576, 5.654, -12.716], [-8.766, 0.019, -12.308], [-1.441, 1.529, -11.047], [-4.499, 1.502, -11.02], [-1.56, 4.224, -10.955], [-10.702, 4.426, -10.961], [-7.569, 1.702, -10.922], [-7.527, 4.181, -10.914], [-12.156, 3.033, -10.885], [-10.679, 1.714, -10.864], [-3.005, 2.906, -10.884], [-4.516, 4.107, -10.851], [-9.141, 2.924, -10.817], [-6.015, 2.888, -10.785], [-7.628, 0.049, -10.113], [-1.539, -0.007, -9.997], [-4.567, 5.729, -9.999], [-10.657, 0.146, -9.857], [-6.111, 0.027, -9.014], [-3.047, 0.03, -8.963], [-9.082, 0.081, -8.96], [-0.003, 2.958, -8.912], [-3.004, 2.841, -8.914], [-0.054, 0.078, -8.915], [-9.126, 2.965, -8.889], [-6.053, 2.863, -8.859], [-1.508, 2.929, -7.856], [-4.519, 2.916, -7.863], [-7.59, 2.934, -7.862], [-10.648, 2.955, -7.852], [-6.079, 5.745, -7.065], [-3.042, 5.743, -7.028], [-9.096, 5.753, -7.028], [-0.018, 5.745, -7.0], [-4.554, 4.533, -6.99], [-10.634, 4.562, -6.966], [-7.591, 4.533, -6.958], [-1.53, 4.525, -6.942], [-10.637, 1.361, -6.879], [-4.551, 1.333, -6.872], [-7.6, 1.35, -6.87], [-1.518, 1.348, -6.856], [-3.037, 0.159, -5.029], [0.004, 0.163, -5.024], [-9.118, 0.162, -5.033], [-6.076, 0.157, -5.042], [-3.038, 2.77, -4.931], [0.0, 2.77, -4.931], [-9.115, 2.77, -4.931], [-6.076, 2.77, -4.931], [-1.519, 1.561, -4.864], [-10.634, 1.561, -4.864], [-7.596, 1.561, -4.864], [-4.557, 1.561, -4.864], [-3.038, 4.38, -4.054], [0.0, 4.38, -4.054], [-9.115, 4.38, -4.054], [-6.076, 4.38, -4.054], [-1.519, 4.423, -3.02], [-10.634, 4.423, -3.02], [-7.596, 4.423, -3.02], [-4.557, 4.423, -3.02], [-1.519, 1.426, -2.931], [-10.634, 1.426, -2.931], [-7.596, 1.426, -2.931], [-4.557, 1.426, -2.931], [0.0, 1.469, -1.897], [-9.115, 1.469, -1.897], [-6.076, 1.469, -1.897], [-3.038, 1.469, -1.897], [-1.519, 4.288, -1.087], [-10.634, 4.288, -1.087], [-7.596, 4.288, -1.087], [-4.557, 4.288, -1.087], [0.0, 3.079, -1.02], [-9.115, 3.079, -1.02], [-6.076, 3.079, -1.02], [-3.038, 3.079, -1.02], [0.0, 5.69, -0.913], [-9.115, 5.69, -0.913], [-6.076, 5.69, -0.913], [-3.038, 5.69, -0.913], [-1.519, 4.504, 0.913], [-10.634, 4.504, 0.913], [-7.596, 4.504, 0.913], [-4.557, 4.504, 0.913], [-1.519, 1.308, 1.02], [-10.634, 1.308, 1.02], [-7.596, 1.308, 1.02], [-4.557, 1.308, 1.02], [0.0, 0.099, 1.087], [-9.115, 0.099, 1.087], [-6.076, 0.099, 1.087], [-3.038, 0.099, 1.087], [-1.519, 2.918, 1.897], [-10.634, 2.918, 1.897], [-7.596, 2.918, 1.897], [-4.557, 2.918, 1.897], [0.0, 2.961, 2.931], [-9.115, 2.961, 2.931], [-6.076, 2.961, 2.931], [-3.038, 2.961, 2.931], [0.0, 5.772, 3.02], [-9.115, 5.772, 3.02], [-6.076, 5.772, 3.02], [-3.038, 5.772, 3.02], [-10.634, 0.006, 4.054], [-7.596, 0.006, 4.054], [-4.557, 0.006, 4.054], [-1.519, 0.006, 4.054], [0.0, 2.826, 4.864], [-9.115, 2.826, 4.864], [-6.076, 2.826, 4.864], [-3.038, 2.826, 4.864], [-10.634, 1.616, 4.931], [-7.596, 1.616, 4.931], [-4.557, 1.616, 4.931], [-1.519, 1.616, 4.931], [-10.637, 4.222, 5.033], [-7.578, 4.223, 5.033], [-4.56, 4.226, 5.047], [-1.538, 4.222, 5.029], [-0.027, 3.051, 6.848], [-9.094, 3.051, 6.844], [-6.07, 3.03, 6.892], [-3.038, 3.029, 6.889], [-0.022, 5.628, 6.918], [-6.076, 5.655, 6.979], [-3.041, 5.651, 6.966], [-9.098, 5.622, 6.923], [-10.638, 4.442, 7.026], [-4.56, 4.445, 7.059], [-7.573, 4.431, 7.047], [-1.544, 4.432, 7.041], [-0.059, 1.436, 7.75], [-9.058, 1.436, 7.744], [-3.053, 1.439, 7.88], [-6.052, 1.445, 7.897], [-10.635, 1.497, 8.675], [-4.544, 1.41, 8.928], [-1.506, 1.439, 8.888], [-7.612, 1.463, 8.879], [-10.649, 4.336, 8.956], [-4.555, 4.352, 8.999], [-7.601, 4.348, 9.006], [-1.525, 4.365, 9.004], [-9.132, 4.435, 10.009], [-3.047, 4.348, 10.055], [-12.157, 4.348, 10.024], [-6.072, 4.302, 10.054], [-10.612, 1.542, 10.504], [-1.547, 1.525, 10.831], [-4.548, 1.492, 10.937], [-9.211, 0.267, 10.83], [-7.571, 1.421, 10.824], [-6.06, 2.662, 10.849], [-3.043, 2.725, 10.919], [-12.015, 0.193, 10.916], [-12.106, 2.715, 10.9], [-9.221, 2.819, 10.984], [-3.035, 0.115, 11.072], [-6.061, 0.079, 11.046], [-1.297, 4.522, 12.607], [-1.373, 1.38, 12.816], [-7.638, 1.429, 12.752], [-7.592, 4.286, 12.641], [-10.795, 4.148, 12.988], [-8.914, 3.005, 13.213], [-0.485, 3.021, 13.692], [-11.686, 5.867, 13.092], [-4.572, 1.248, 13.035], [-4.596, 4.371, 13.11], [-2.911, 5.547, 13.386], [-6.336, 5.619, 13.326], [-10.798, 1.821, 13.66], [-4.884, 2.801, 14.465], [-9.397, 5.148, 15.274], [-7.52, 1.195, 15.434], [-6.138, 4.219, 15.323], [-2.513, 3.747, 15.572], [-0.731, 0.111, 15.529], [-10.435, 1.84, 15.853], [-7.727, 3.589, 16.774], [-5.076, 5.405, 16.769], [-3.791, 2.119, 17.039], [-11.07, 4.738, 17.397], [-2.215, 5.136, 17.662], [-8.438, 0.574, 17.714], [-1.03, 2.14, 17.599], [-5.94, 2.155, 18.551], [-10.786, 1.963, 19.096], [-6.519, 5.034, 19.498], [-9.532, 4.876, 19.866], [-3.596, 3.597, 19.702], [-3.463, 0.708, 19.695], [-0.407, 4.88, 19.766], [-8.302, 2.075, 20.241], [-1.028, 2.08, 20.877], [-5.906, 2.069, 21.507], [-1.703, 4.917, 22.096], [-4.715, 5.001, 22.106], [-10.654, 3.556, 22.161], [-10.728, 0.613, 22.178], [-7.624, 5.031, 22.131], [-3.499, 2.063, 22.757], [-8.263, 2.046, 23.186], [-0.971, 2.123, 23.828]]}}], "notes_on_the_results": {"notes": ["in cell 1 one or more of the contact's atoms have at least four O neighbours, as in their oxide, which the mixed layer's thickness can miss; the barrier is that of this reacted interface", "in cell 1 the two interfaces together hold much more O than the semiconductor's formula gives, as the search could add and remove atoms; a real contact with less O to draw on could have another barrier", "at electron barriers under 0.31 eV the Fermi level is inside r²SCAN's own conduction band, whose electrons may hold the barrier up", "in its cell the two crystals have mixed, so the interface isn't abrupt: the barrier there is that of the mixed layer found, and not of the contact's own crystal and face, and the interface energy includes the heat of that reaction, as far as this thin cell and short search let it go", "the search could add or remove atoms at the chemical potentials given, as if from a reservoir, and the interface energy includes what that gained; had the two crystals been their only source, with pure elements left over, the same cells would give −2.41 J/m², or less if those elements reacted in turn", "the valence edge is the highest level on the k-mesh, without spin–orbit coupling, so the gap and the hole barrier may be a little over this method's converged values"]}, "run_times": ["structure search with the learned potential PET-MAD (231 atoms): 662 s on 16 vCPUs (Intel Xeon).", "r²SCAN relaxation (231 atoms): 1,253 s on 16 vCPUs (Intel Xeon).", "r²SCAN single point (231 atoms): 512 s on 60 vCPUs (AMD EPYC)."]}